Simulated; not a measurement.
{"formula": "HfCo4B", "space_group": "P6/mmm", "property": "Bader charges", "method": {"name": "r²SCAN, with Bader's analysis of the density", "program": "our DFT code", "known_error": "In our tests on over 100 crystals, our DFT code's and VASP's mean charges of an element differed by 0.01 e in the median, and by about 0.3 e at most, in perchlorates, where our DFT code's match a calculation with all the electrons."}, "notes": ["Sites are numbered by element in the order of the structure's list, and are given only where an element's atoms differ by 0.05 e or more.", "A range is over the atoms of one site, which the magnetic order or its distortion makes unlike.", "A Bader charge is not an oxidation state: in a salt it's usually smaller, and in an alloy it also counts how the atoms share the space.", "Our own script averages the atoms' charges, and gives any maximum of the density on a bond between two like atoms of a non-metal or metalloid to those atoms.", "Electrons between the atoms, as in an electride, count as an atom's unless the density has a maximum there.", "The values leave out spin–orbit coupling.", "The remaining notes are on the crystal's structure and ground state.", "r²SCAN puts the magnetic metals Cr, Fe and Co too low in energy beside many of their compounds, so one that has been made can seem unstable, most of all where that element is among its competing phases.", "r²SCAN can give a metal moments that are too large, or that the real one lacks, and can choose the wrong order."], "caution": "The crystal's structure or ground state is in some doubt; see the notes after the results.", "structure": {"cell": {"a": 4.819, "c": 6.796}, "sites": [["Hf", "1a", 0, 0, 0], ["Hf", "1b", 0, 0, 0.5], ["Co", "2c", "1/3", "2/3", 0], ["Co", "6i", 0.5, 0, 0.2844], ["B", "2d", "1/3", "2/3", 0.5]], "relaxed_in": "r²SCAN", "starting_structure": "a calculated one from the Alexandria database"}, "values": {"mean_charges_e": {"Hf": 1.74, "Co": -0.31, "B": -0.48}, "charges_of_unlike_sites_e": {"Hf1": 1.7, "Hf2": 1.78, "Co1": -0.33, "Co2": {"from": -0.34, "to": -0.28}, "B": {"from": -0.52, "to": -0.45}}, "mean_basin_volumes_Å3": {"Hf": 13.3, "Co": 11.8, "B": 7.7}}, "ground_state": {"method": "r²SCAN", "program": "our DFT code", "energy_above_hull_meV_per_atom": 127, "magnetic_order": "antiferromagnetic"}, "notes_on_the_results": {"notes": ["The remaining notes are on the crystal's structure and ground state.", "In its magnetic order, a distortion shifts atoms by up to 0.06 Å, which is averaged out in the structure that is given."]}, "run_times": {"this_property": ["Our DFT code, r²SCAN single point with Bader charges (48 atoms, 200 k-points, spin-polarised): 2.2 min on 16 vCPUs (AMD EPYC)."]}}